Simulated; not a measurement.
{"formula": "SrB2C2", "space_group": "I4/mcm", "property": "lattice thermal conductivity", "of": {"temperature_K": 300}, "method": {"name": "the phonons' Boltzmann equation with three-phonon, four-phonon and isotope scattering, and wave-like tunnelling between branches, on forces from r²SCAN", "program": "The DFT code, phono3py 4.13 and FourPhonon 1.3, with our own scripts for the force constants", "known_error": "In our test of r²SCAN near 300 K on 44 crystals that are bonded in three dimensions, it lay typically 13% above single crystals' measured values and 50% above polycrystals', and one in ten was off by a factor of 2."}, "notes": ["The crystal is taken as perfectly ordered, and any mixing of its elements on one kind of site, as in a solid solution, would usually lower the conductivity, and greatly if their masses differ widely.", "The conductivity is a mean over directions, for the perfect lattice as it is at 0 K, whether or not that survives to this temperature.", "The force constants were fitted to the forces in 82 randomly displaced supercells, with Born charges found by perturbation theory with r²SCAN.", "The strongest bonds set the cubic forces' share, which says little of a loosely held atom.", "The carriers' medians are weighted by the heat that each mode carries, and that of the free path needn't be the product of the other two. These medians follow whichever modes still carry the heat, so more scattering can raise them.", "The carriers' speed along a direction is only its part that way, and the figures that name no direction are of the mean.", "Branches are counted from the lowest at each wavevector.", "The phonons' mesh has 810 wavevectors, and a listed mode's share of the heat is that of all its equivalent wavevectors together. The modes nearest Γ also stand for the longer waves that the mesh misses, so their shares, and those of the lowest frequencies, depend on the mesh.", "Tunnelling between branches is in the conductivity, and is left out of the shares of the heat and of the medians.", "The grains' walls are taken to scatter every phonon. The values by axis within one grain have the bulk crystal's tunnelling.", "Wavevectors q are in the reciprocal axes of the conventional cell."], "structure": {"cell": {"a": 5.395, "c": 8.146}, "sites": [["Sr", "4a", 0, 0, 0.25], ["B", "8h", 0.1396, 0.6396, 0], ["C", "8h", 0.3416, 0.8416, 0]], "relaxed_in": "r²SCAN", "starting_structure": "a calculated one, made by putting other elements into a structure from the Materials Project or the Crystallography Open Database and relaxing it with the learned potential PET-OMat"}, "values": {"conductivity_W_per_m_K": 35, "conductivity_by_axis_W_per_m_K": {"a": 45, "b": 45, "c": 15}, "isotopically_pure_conductivity_W_per_m_K": 38, "conductivity_in_100_nm_grains_W_per_m_K": 21, "conductivity_by_axis_within_one_100_nm_grain_W_per_m_K": {"a": 28, "b": 28, "c": 6.3}, "frequency_below_which_heat_is_carried_in_100_nm_grains_cm-1": {"50%": 319, "90%": 675}, "percent_of_heat_by_the_lowest_three_branches_in_100_nm_grains": 24, "lattice_thermal_diffusivity_mm2_per_s": 18, "isochoric_heat_capacity_MJ_per_m3_K": 1.96, "heat_carriers": {"median_free_path_nm": 33, "median_speed_km_per_s": 6.6, "median_lifetime_ps": 4.7, "percent_of_heat_capacity_that_carries_half_the_heat": 3.4}, "heat_carriers_along_the_best_direction": {"median_speed_km_per_s": 6.5, "median_lifetime_ps": 3.9, "percent_of_heat_capacity_that_carries_half_the_heat": 2.2}, "heat_carriers_along_the_worst_direction": {"median_speed_km_per_s": 3.7, "median_lifetime_ps": 33, "percent_of_heat_capacity_that_carries_half_the_heat": 0.33}, "frequency_below_which_heat_is_carried_cm-1": {"50%": 224, "90%": 623}, "percent_of_heat_by_frequency_cm-1": {"0 to 100": 39, "100 to 200": 10, "200 to 300": 11, "300 to 400": 18, "400 to 500": 6, "500 to 600": 6, "600 to 700": 6, "over 700": 4}, "percent_of_heat_by_branch": {"1": 11, "2": 17, "3": 17, "4": 1, "5": 1, "6": 1, "7 to 30": 51}, "modes_that_carry_the_most_heat": [{"branch": 3, "at": "q = (1/9, 0, 0)", "equivalent_wavevectors": 4, "frequency_cm-1": 65, "speed_km_per_s": 8.2, "lifetime_ps": 120, "percent_of_heat": 6.8}, {"branch": 2, "at": "q = (1/9, 0, 0)", "equivalent_wavevectors": 4, "frequency_cm-1": 49, "speed_km_per_s": 6.6, "lifetime_ps": 110, "percent_of_heat": 4.0}, {"branch": 3, "at": "q = (1/9, 0, 1/5)", "equivalent_wavevectors": 8, "frequency_cm-1": 76, "speed_km_per_s": 6.9, "lifetime_ps": 37, "percent_of_heat": 2.9}, {"branch": 1, "at": "q = (1/9, 0, 1/5)", "equivalent_wavevectors": 8, "frequency_cm-1": 53, "speed_km_per_s": 4.7, "lifetime_ps": 74, "percent_of_heat": 2.7}, {"branch": 2, "at": "q = (1/9, 0, 1/5)", "equivalent_wavevectors": 8, "frequency_cm-1": 58, "speed_km_per_s": 5.7, "lifetime_ps": 50, "percent_of_heat": 2.6}, {"branch": 3, "at": "q = (0, 0, 1/5)", "equivalent_wavevectors": 2, "frequency_cm-1": 54, "speed_km_per_s": 6.4, "lifetime_ps": 89, "percent_of_heat": 1.9}, {"branch": 2, "at": "q = (2/9, 1/9, 0)", "equivalent_wavevectors": 8, "frequency_cm-1": 79, "speed_km_per_s": 4.8, "lifetime_ps": 59, "percent_of_heat": 1.7}, {"branch": 3, "at": "q = (1/9, 1/9, 0)", "equivalent_wavevectors": 4, "frequency_cm-1": 95, "speed_km_per_s": 7.0, "lifetime_ps": 44, "percent_of_heat": 1.6}], "heat_capacity_weighted_anharmonic_linewidth_percent_of_frequency": 0.78, "cubic_forces_at_classical_thermal_displacements_percent_of_harmonic": 12, "four_phonon_percent_of_heat_carrying_phonons_scattering": 4, "tunnelling_percent_of_conductivity": 1}, "ground_state": {"method": "r²SCAN", "program": "dft", "energy_above_hull_meV_per_atom": 0, "magnetic_order": "none"}, "notes_on_the_results": {"notes": ["The conductivity would be 5% higher without four-phonon scattering, and 2% lower in the relaxation-time approximation.", "Our own correction for the longest sound waves, which phono3py's mesh samples poorly, gives 10% of the conductivity.", "By the fitted force constants, the lowest optical mode at Γ is 146 cm⁻¹, moving the atoms mostly perpendicular to c, with 96% of its kinetic energy on Sr; and the lowest mode of the waves that double the cell, at q = (1/2, 1/2, 0), is 112 cm⁻¹, moving the atoms mostly perpendicular to c, with 99% of its kinetic energy on Sr.", "A separate calculation of its harmonic spectrum, by frozen waves, found no imaginary mode at its own wavevectors.", "The remaining notes are on the crystal's structure and ground state.", "At its size, the gap in r²SCAN is typically 20 to 40% too narrow, by our tests, and can be under half the real one."]}, "run_times": {"this_property": ["Drawing of randomly displaced supercells: 1 s on 4 vCPUs (AMD EPYC).", "r²SCAN single point, 40 runs: from 7 s (30 atoms, 32 k-points) to 20 s (50 atoms, 12 k-points) on 16 vCPUs (AMD EPYC), summing to 7.2 min.", "r²SCAN single point, 46 runs: from 10 s (30 atoms, 12 k-points) to 25 s (50 atoms, 9 k-points) on 4 vCPUs (AMD EPYC), summing to 12 min.", "r²SCAN DFPT permittivity and Born charges with their ground state (10 atoms, 7×7×7 k-mesh, 11×11×11 k-mesh for the density and further k-points of its own for the field's response): 25 s on 16 vCPUs (AMD EPYC).", "phono3py and FourPhonon, phonon Boltzmann transport with three-phonon scattering and randomly sampled four-phonon processes, after a fit of force constants to given forces (10 atoms, 810 three-phonon q-points): 2.1 min on 16 vCPUs (AMD EPYC).", "Together these used 3.4 vCPU-hours."]}}